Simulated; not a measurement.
{"formula": "Ni2HfGa", "space_group": "Fm-3m", "property": "relaxed structure and ground state", "method": {"name": "PBE", "program": "dft", "in_general": "The crystal is relaxed with density functional theory in a plane-wave PAW code, using PBE, a GGA functional, with spin. DFT starts from a learned potential's guess (PET-MAD or PET-OMat) where that lies near the starting structure, and from the starting structure too where the guess goes far. A few collinear magnetic orders are tried wherever a moment survives, and the relaxation keeps the starting symmetry unless such an order lowers it. All this is at 0 K, for perfectly ordered crystals, without zero-point energy, spin–orbit coupling, a Hubbard U or long-range dispersion forces."}, "structure": {"cell": {"a": 6.088}, "sites": [["Ni", "8c", 0.25, 0.25, 0.25], ["Hf", "4a", 0, 0, 0], ["Ga", "4b", 0.5, 0.5, 0.5]], "relaxed_in": "PBE", "starting_structure": "a measured one from the Crystallography Open Database", "before_relaxation": {"space_group": "Fm-3m", "cell": {"a": 6.045}, "sites": [["Ni", "8c", 0.25, 0.25, 0.25], ["Hf", "4a", 0, 0, 0], ["Ga", "4b", 0.5, 0.5, 0.5]]}}, "values": {"volume_Å3_per_atom": 14.11, "density_g_per_cm3": 10.76, "formation_energy_eV_per_atom": -0.542, "band_gap_eV": 0.0, "magnetic_order": "none"}, "measured": ["Measured at an unlisted temperature: a = 6.045 Å (Materials Letters 1, 90, 1983; COD 1523077). The relaxed volume is 2.1% larger."], "notes_on_the_results": {"notes": ["Relaxed Ni₂HfGa: space group Fm-3m, 4 atoms in the primitive cell, 14.11 Å³ per atom, 10.76 g/cm³", "Neighbours: Ni has 4 Hf at 2.64 Å, 4 Ga at 2.64 Å and 6 Ni at 3.04 Å. Hf has 8 Ni at 2.64 Å and 6 Ga at 3.04 Å. Ga has 8 Ni at 2.64 Å and 6 Hf at 3.04 Å.", "Formation energy: −0.542 eV per atom, from ferromagnetic fcc Ni (space group Fm-3m), hcp Hf (space group P6_3/mmc) and α-Ga (space group Cmce).", "Magnetism: no moments. No lower state came from starting with parallel or opposed spins.", "Band gap (PBE): none, so it is a metal. The density of states at the Fermi level, averaged over about 0.1 eV, is 0.73 per eV per atom."]}, "run_times": {"this_calculation": ["PBE single point, 15 runs: from 4 s (4 atoms, 8×8×8 k-mesh, light settings) to 14 s (8 atoms, 256 k-points, spin-polarised, light settings) on 4 vCPUs, summing to 2.0 min.", "PBE relaxation, 2 runs (4 atoms): 7 s (9×9×9 k-mesh, 6 steps) and 20 s (16×16×16 k-mesh, 4 steps) on 4 vCPUs.", "PBE single point with band energies (4 atoms, 9×9×9 k-mesh, bands at 132 k-points): 8 s on 4 vCPUs (Intel Xeon).", "Together these used 10 vCPU-minutes."]}}